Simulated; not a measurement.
{"material": "Li2AuGe", "space_group": "F-43m (216)", "method": "Plane-wave PAW DFT in our DFT code, on a perfect, fully ordered crystal, which may really be disordered, or stable only at another pressure or temperature. The main method, r²SCAN, relaxed it at 0 K within its space group, and searched its primitive cell for a lower electronic or magnetic state. Its Fermi surface is in r²SCAN, PBEsol, LAK (the meta-GGA of Lebeda, Aschebrock and Kümmel), HSE06 and r²SCAN with spin–orbit coupling, all from that structure and any moments, with no further search. Spin–orbit coupling is left out unless it's named. The interpolated bands were cut into sheets at a row of energies, for a thermal mean at 295 K, and Chambers's formula was summed over the electrons' semiclassical orbits on them, without magnetic breakdown. Except in any section on phonons, the scattering isn't calculated. Every state is assumed to have either the same mean free path λ or the same relaxation time, whose size then cancels from the weak-field Hall coefficient.", "definitions": "The Hall tensor R is that of E = (R B) × J, and is negative for electrons. Its mean is a third of its trace. The Hall density is 1/|eR|, from that mean, and counts the carriers only for a single round pocket. ρλ is the resistivity times an equal path, and its mean is that of the mean conductivity. The Hall mobility is the size of the mean R over the mean resistivity, so in an anisotropic metal it mixes directions. It's left out where the anisotropy is extreme, or puts it above the mobility for every choice of axes. The ballistic conductance is per area of the named plane. x lies along a, y in the plane of a and b, and z at right angles to both.", "tests": "Our tests, as shares of a Hall tensor's largest component (or of 0.5e-10 m³/C, if that is more), for assumed scattering: in the main method, finer meshes and sheets moved about 4,000 metals' tensors at 0 K by a median 0.3%, about one in 100 by over 10%, and the worst by 56%. Our own sum over the triangles stands in for the orbits where the usual sheets failed, where ρλ differs over tenfold between directions, or where the tensors at 0 and 295 K lie very far apart. In PBEsol, VASP with BoltzTraP2 repeated 131 cells of up to 8 atoms within a median 2.5% for equal paths and 5% for equal times, though a tenth were over about 20% off, and the worst 73%. The finer settings moved the mean transverse magnetoresistance at 100 T nm by a median 0.3% of itself and up to 20%, where it's over 0.001%. HSE06's k-mesh is twice as coarse as the others', and neither it nor the phonons' meshes were tested.", "lab_check": "Our Hall coefficients missed their lab check, which was fixed beforehand for equal paths. In 15 nonmagnetic compounds at room temperature, two of them silicides and none an aluminide, the main method's differed from the measured ones by a median 59%, with one sign wrong, and 5 of 14 elements' signs were wrong too. For equal times the compounds' differed by 57%, with no sign wrong. With the phonons' own scattering they differed by 39%, with no sign wrong, in the 14 that gave a value. Most of the measurements are of films or were read off figures, and three doubtful ones were left out. Other studies of three of our worst misses, which we looked for only afterwards, differ from those used by up to tenfold and lie nearer to ours, so these figures may overstate our errors up to twofold.", "series": ["Crystals in F-43m with 1 Au, 1+1 Li and 1 X in the primitive cell: Hall coefficients"], "with_the_phonons'_scattering": {"method": "The linearised Boltzmann equation was solved at 295 K, at each functional's own 0 K lattice and without spin–orbit coupling, with harmonic phonons and their couplings from density-functional perturbation theory. It leaves out thermal expansion, anharmonicity, defects and all other scattering. The mean free path is ρλ over the resistivity, averaged over three axes.", "by_method": {"r²SCAN": {"Hall_coefficient_1e-10_m3_C": 1.88, "resistivity_uohm_cm": 12.7, "mean_free_path_nm": 8.64, "Hall_mobility_cm2_V_s": 15.0, "cell_lengths_A": [6.176, 6.176, 6.176]}, "PBEsol": {"Hall_coefficient_1e-10_m3_C": 1.86, "resistivity_uohm_cm": 11.9, "mean_free_path_nm": 9.16, "Hall_mobility_cm2_V_s": 16.0, "cell_lengths_A": [6.146, 6.146, 6.146]}, "RPBE": {"Hall_coefficient_1e-10_m3_C": 2.05, "resistivity_uohm_cm": 16.0, "mean_free_path_nm": 7.22, "Hall_mobility_cm2_V_s": 13.0, "cell_lengths_A": [6.313, 6.313, 6.313]}}, "the_resistivity's_lab_check": "This method missed its lab check. At room temperature the main method differed from the measured phonon-limited resistivities of 10 compounds by a factor of 1.6 on average (7 too low). Studies of one compound can differ by 70%. It differed from 16 less certain values, most of which include defects' resistance, by a factor of 1.9 on average (15 too low)."}, "Hall_coefficient_at_295_K_for_assumed_scattering_1e-10_m3_C": {"r²SCAN": {"equal_mean_free_paths": 2.0, "equal_relaxation_times": 1.9}, "PBEsol": {"equal_mean_free_paths": 1.95, "equal_relaxation_times": 1.9}, "LAK": {"equal_mean_free_paths": 2.02, "equal_relaxation_times": 1.91}, "HSE06": {"equal_mean_free_paths": 2.01, "equal_relaxation_times": 1.89}, "r²SCAN with spin–orbit coupling": {"equal_mean_free_paths": 2.15, "equal_relaxation_times": 1.99}}, "its_mean_for_equal_paths": {"sign": "All 5 methods with a value have it positive, though they share that assumption.", "range_across_methods_1e-10_m3_C": 0.2, "as_percent_of_their_mean_size": 9.9}, "from_that_mean": {"r²SCAN": {"sign": "as of holes", "Hall_density_1e22_per_cm3": 3.12, "Hall_density_per_atom": 0.46, "Hall_mobility_for_each_nm_of_path_cm2_V_s": 1.82}, "PBEsol": {"sign": "as of holes", "Hall_density_1e22_per_cm3": 3.2, "Hall_density_per_atom": 0.471, "Hall_mobility_for_each_nm_of_path_cm2_V_s": 1.78}, "LAK": {"sign": "as of holes", "Hall_density_1e22_per_cm3": 3.09, "Hall_density_per_atom": 0.455, "Hall_mobility_for_each_nm_of_path_cm2_V_s": 1.84}, "HSE06": {"sign": "as of holes", "Hall_density_1e22_per_cm3": 3.11, "Hall_density_per_atom": 0.457, "Hall_mobility_for_each_nm_of_path_cm2_V_s": 1.83}, "r²SCAN with spin–orbit coupling": {"sign": "as of holes", "Hall_density_1e22_per_cm3": 2.91, "Hall_density_per_atom": 0.428, "Hall_mobility_for_each_nm_of_path_cm2_V_s": 1.9}}, "by_band_in_r²SCAN_for_equal_paths": {"about": "The bands near the Fermi level, upwards in energy, but for those with next to no part. Two that a screw axis sticks together on a face of the zone count as one.", "bands": [{"percent_of_the_conductivity": 6.8, "part_of_the_mean_Hall_coefficient_1e-10_m3_C": 0.425}, {"percent_of_the_conductivity": 37.9, "part_of_the_mean_Hall_coefficient_1e-10_m3_C": 1.21}, {"percent_of_the_conductivity": 55.3, "part_of_the_mean_Hall_coefficient_1e-10_m3_C": 0.36}]}, "magnetoresistance": {"about": "The rise of the resistivity in a field, in % and to no finer than 0.001, for equal paths. It depends only on the field times the path. A mean is over fields and currents along x, y and z. These values have no lab check.", "transverse_mean": {"r²SCAN": {"100 T nm": 0.64, "1000 T nm": 20.0}, "PBEsol": {"100 T nm": 0.67, "1000 T nm": 21.0}, "LAK": {"100 T nm": 0.62, "1000 T nm": 20.0}, "HSE06": {"100 T nm": 0.61, "1000 T nm": 20.0}, "r²SCAN with spin–orbit coupling": {"100 T nm": 0.57, "1000 T nm": 20.0}}, "longitudinal_mean": {"r²SCAN": {"100 T nm": 0.71, "1000 T nm": 18.0}, "PBEsol": {"100 T nm": 0.76, "1000 T nm": 18.0}, "LAK": {"100 T nm": 0.67, "1000 T nm": 17.0}, "HSE06": {"100 T nm": 0.66, "1000 T nm": 17.0}, "r²SCAN with spin–orbit coupling": {"100 T nm": 0.59, "1000 T nm": 16.0}}}, "Fermi_surface": {"r²SCAN": {"rho_lambda_1e-16_ohm_m2": 11.0, "mean_speed_1e5_m_s": 10.5, "ballistic_conductance_1e15_S_m2": {"(001)": 0.681, "(110)": 0.677, "(111)": 0.691}}, "PBEsol": {"rho_lambda_1e-16_ohm_m2": 11.0, "mean_speed_1e5_m_s": 10.1, "ballistic_conductance_1e15_S_m2": {"(001)": 0.683, "(110)": 0.677, "(111)": 0.688}}, "LAK": {"rho_lambda_1e-16_ohm_m2": 11.0, "mean_speed_1e5_m_s": 10.8, "ballistic_conductance_1e15_S_m2": {"(001)": 0.682, "(110)": 0.678, "(111)": 0.692}}, "HSE06": {"rho_lambda_1e-16_ohm_m2": 10.9, "mean_speed_1e5_m_s": 11.7, "ballistic_conductance_1e15_S_m2": {"(001)": 0.683, "(110)": 0.679, "(111)": 0.693}}, "r²SCAN with spin–orbit coupling": {"rho_lambda_1e-16_ohm_m2": 11.3, "mean_speed_1e5_m_s": 10.2, "ballistic_conductance_1e15_S_m2": {"(001)": 0.651, "(110)": 0.659, "(111)": 0.677}}}, "at_0_K": {"Hall_coefficient_1e-10_m3_C": {"r²SCAN": {"equal_mean_free_paths": 1.99, "equal_relaxation_times": 1.9}}, "largest_change_of_a_component_with_finer_meshes_and_sheets_in_r²SCAN": {"equal_mean_free_paths": {"1e-10_m3_C": 0.002, "percent_of_the_largest_component": 0.1}, "equal_relaxation_times": {"1e-10_m3_C": 0.001, "percent_of_the_largest_component": 0.1}}}, "copper_calculated_likewise": {"Hall_coefficient_at_295_K_1e-10_m3_C": {"with_the_phonons'_scattering": {"r²SCAN": -0.399, "PBEsol": -0.389, "RPBE": -0.477}, "equal_mean_free_paths": {"r²SCAN": -0.357, "PBEsol": -0.358, "LAK": -0.35, "HSE06": -0.375}, "equal_relaxation_times": {"r²SCAN": -0.452, "PBEsol": -0.453, "LAK": -0.444, "HSE06": -0.472}}, "transverse_magnetoresistance_at_100_T_nm_percent": {"r²SCAN": 0.027, "PBEsol": 0.027, "LAK": 0.027, "HSE06": 0.028}}, "structure_in_r²SCAN": {"conventional_cell": {"lengths_A": [6.176, 6.176, 6.176], "angles_deg": [90.0, 90.0, 90.0]}, "primitive_vectors_A": [[0.0, 3.088, 3.088], [3.088, 0.0, 3.088], [3.088, 3.088, 0.0]], "fractional_sites": [["Li", 0.0, 0.0, 0.0], ["Li", 0.25, 0.25, 0.25], ["Au", 0.5, 0.5, 0.5], ["Ge", 0.75, 0.75, 0.75]]}, "run_times": ["r²SCAN relaxation of the crystal, with a search for lower electronic states, in our DFT code (4 atoms): 55 s on 32 vCPUs (Intel Xeon).", "r²SCAN Fermi sheets at 295 K, with their orbits in a magnetic field, in our DFT code (4 atoms): 230 s on 16 vCPUs (AMD EPYC 9755).", "r²SCAN Fermi sheets at 0 K, with their orbits in a magnetic field, in our DFT code, 2 runs (4 atoms): 14 to 20 s each on 16 vCPUs (AMD EPYC, AMD EPYC 9755).", "PBEsol Fermi sheets at 295 K, with their orbits in a magnetic field, in our DFT code (4 atoms): 45 s on 16 vCPUs (AMD EPYC).", "LAK Fermi sheets at 295 K, with their orbits in a magnetic field, in our DFT code (4 atoms): 64 s on 16 vCPUs (AMD EPYC).", "HSE06 Fermi sheets at 295 K, with their orbits in a magnetic field, in our DFT code (4 atoms): 116 s on 16 vCPUs (AMD EPYC 9755).", "r²SCAN with spin–orbit coupling Fermi sheets at 295 K, with their orbits in a magnetic field, in our DFT code (4 atoms): 89 s on 16 vCPUs (AMD EPYC).", "r²SCAN phonons and their Hall coefficient, in our DFT code (4 atoms): 421 s on 32 vCPUs (Intel Xeon).", "PBEsol relaxation of the crystal, with a search for lower electronic states, in our DFT code (4 atoms): 50 s on 32 vCPUs (Intel Xeon).", "PBEsol phonons and their Hall coefficient, in our DFT code (4 atoms): 376 s on 32 vCPUs (AMD EPYC 9755).", "RPBE relaxation of the crystal, with a search for lower electronic states, in our DFT code (4 atoms): 19 s on 32 vCPUs (AMD EPYC 9755).", "RPBE phonons and their Hall coefficient, in our DFT code (4 atoms): 193 s on 32 vCPUs (Intel Xeon)."]}